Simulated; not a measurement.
{"formula": "C6H15NO4", "space_group": "C2", "property": "spin–orbit splittings at the band edges", "method": {"name": "r²SCAN with spin–orbit coupling", "program": "dft", "known_error": "In our tests on 11 semiconductors with no atom heavier than tellurium, r²SCAN's split-off energies were typically 5% under the measured ones (in Carrier and Wei, arXiv:cond-mat/0403409), while its gaps are usually too narrow, and its spin splittings have had only one test against measurement (Sakano et al., arXiv:1205.3005)."}, "notes": ["The bands, and so the gap, were made self-consistent with spin–orbit coupling, with no atom moved.", "Coordinates of k are in the reciprocal axes of the conventional cell.", "The remaining notes are on the crystal's structure and ground state.", "In a crystal of molecules, the gap in r²SCAN+rVV10 was typically 35 to 45% narrower than by G₀W₀ in our tests."], "caution": "The crystal's structure or ground state is in some doubt; see the notes after the results.", "values": {"r²SCAN_gap_without_the_coupling_eV": 4.88, "r²SCAN_gap_with_the_coupling_eV": 4.88, "valence_top_at": "near k = (0, 0.75, 0.5)", "conduction_bottom_at": "zone-boundary point k = (0, 0, 0.5)", "valence_spin_splitting_meV": 1, "conduction_spin_splitting_meV": 0, "conduction_spin_splitting_coefficient_α_eV_Å": "under 0.05"}, "structure": {"cell": {"a": 9.805, "b": 7.537, "c": 11.068, "beta": 97.02}, "sites": [["C", "4c", 0.0114, -0.0016, 0.137], ["C", "4c", 0.1183, 0.5096, 0.694], ["C", "4c", 0.1597, 0.1287, 0.3723], ["C", "4c", 0.1672, 0.0255, 0.1542], ["C", "4c", 0.1954, 0.085, 0.5068], ["C", "4c", 0.2248, 0, 0.2888], ["H", "4c", 0.048, 0.126, 0.3502], ["H", "4c", 0.0639, 0.6735, 0.1027], ["H", "4c", 0.0741, 0.4257, 0.7596], ["H", "4c", 0.0774, 0.4645, 0.6031], ["H", "4c", 0.0814, 0.645, 0.7042], ["H", "4c", 0.1462, 0.1783, 0.5632], ["H", "4c", 0.1427, 0.3014, 0.146], ["H", "4c", 0.1599, 0.9518, 0.5267], ["H", "4c", 0.1637, 0.2059, 0.0152], ["H", "4c", 0.1916, 0.2647, 0.3547], ["H", "4c", 0.194, 0.8646, 0.3094], ["H", "4c", 0.1943, 0.5908, 0.4635], ["H", "4c", 0.2005, 0.7412, 0.879], ["H", "4c", 0.2149, 0.9294, 0.0986], ["H", "4c", 0.2074, 0.0865, 0.8093], ["O", "4c", 0.0318, 0.8415, 0.8643], ["O", "4c", 0.0626, 0.1356, 0.8701], ["O", "4c", 0.1249, 0.5719, 0.0886], ["O", "4c", 0.1993, 0.5568, 0.2106], ["N", "4c", 0.1967, 0.2047, 0.1073]], "relaxed_in": "r²SCAN+rVV10", "starting_structure": "a measured one from the Crystallography Open Database"}, "ground_state": {"method": "r²SCAN+rVV10", "program": "dft", "energy_above_hull_meV_per_atom": 193, "magnetic_order": "none"}, "notes_on_the_results": {"notes": ["Without the coupling, neither edge is a threefold level that lies clear of the other bands, so no split-off energy is given.", "Spins at the valence edge: the band's two branches lie within 1 meV of each other. The edge is a valley away from the k-points at which time reversal makes them meet, so it has no linear coefficient.", "Spins at the conduction edge: the band's two branches lie within 1 meV of each other. Near the zone-boundary point k = (0, 0, 0.5) they have no splitting that is linear in k, or one with a coefficient under 0.05 eV Å.", "The remaining notes are on the crystal's structure and ground state.", "Its volume ends 5% smaller than in the measured structure from which it began. The calculation leaves out thermal and zero-point expansion.", "Learned potentials relaxed some other structures of this formula and put them higher, and DFT didn't calculate them, so one may still be lower."]}, "run_times": {"this_property": ["r²SCAN single point, 2 runs (52 atoms): 11 s (30 k-points) and 16 s (100 k-points) on 16 vCPUs (AMD EPYC).", "r²SCAN single point with band energies, 2 runs (52 atoms, 30 k-points): 16 s (bands at 38 k-points) and 21 s (bands at 79 k-points) on 16 vCPUs (AMD EPYC).", "r²SCAN+SOC single point with band energies (52 atoms, 30 k-points, with a search for the band edges over many further k-points): 1.7 min on 16 vCPUs (AMD EPYC).", "Together these used 45 vCPU-minutes."]}}